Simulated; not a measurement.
{"formula": "MnPt", "space_group": "P4/mmm", "property": "plasma frequency and Fermi velocity", "method": {"name": "r²SCAN", "program": "The DFT code and BoltzTraP2 26.3.1", "known_error": "In our tests on 28 metals, its plasma frequencies missed the measured ones by 13% in the median and were mostly too high, most of all in the magnets Fe and FeSn, at 1.7 and 2.6 times the measured."}, "notes": ["BoltzTraP2 interpolated the bands from 315 irreducible k-points. The sums over the Fermi surface are at 300 K, without spin–orbit coupling. The plasma frequency is Drude's, unscreened. All electrons are taken to have one mean free path λ, which isn't calculated. Correlations that make electrons heavier are left out.", "These are the figures of the magnetic order that is given, and can change much with that order.", "The remaining notes are on the crystal's structure and ground state.", "r²SCAN can give a metal moments that are too large, or that the real one lacks, and can choose the wrong order.", "r²SCAN's large moments on Mn made several metals' volumes over 5% too large in our tests."], "values": {"plasma_frequency_eV": 2.62, "rms_fermi_velocity_1e5_m_per_s": 6.81, "resistivity_times_mean_free_path_1e-16_ohm_m2": 51.3, "lowest_plasma_frequency_eV": 2.6, "highest_plasma_frequency_eV": 2.63, "resistivity_times_mean_free_path_along_best_axis_1e-16_ohm_m2": 51.2, "resistivity_times_mean_free_path_along_worst_axis_1e-16_ohm_m2": 51.4}, "structure": {"cell": {"a": 2.834, "c": 3.659}, "sites": [["Mn", "1a", 0, 0, 0], ["Pt", "1d", 0.5, 0.5, 0.5]], "relaxed_in": "r²SCAN", "starting_structure": "a measured one from the Crystallography Open Database"}, "ground_state": {"method": "r²SCAN", "program": "dft", "energy_above_hull_meV_per_atom": 0, "magnetic_order": "antiferromagnetic"}, "notes_on_the_results": {"notes": ["The plasma frequency is 2.63 eV in the ab plane and 2.60 along c, with a root mean square of 2.62.", "The resistivity times λ is 51.2 × 10⁻¹⁶ Ω m² in the ab plane and 51.4 along c, with a harmonic mean of 51.3."]}, "run_times": {"this_property": ["r²SCAN single point with band energies, 3 runs (4 atoms, 3,528 k-points, spin-polarised): from 11 s (bands at 125 k-points) to 17 s (bands at 315 k-points) on 16 vCPUs, summing to 40 s.", "BoltzTraP2, band interpolation and Boltzmann transport, 2 runs (4 atoms, 8 bands): 14 s (125 irreducible k-points) and 15 s (315 irreducible k-points) on 4 vCPUs (Intel Xeon).", "Together these used 13 vCPU-minutes."]}}